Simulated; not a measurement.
{"formula": "BaTaO3", "space_group": "Pm-3m", "property": "phonon spectrum", "method": {"name": "harmonic phonons by finite displacements in r²SCAN", "program": "The DFT code for the forces and phonopy 4.13 for the interpolation, with our own scripts for the force constants and sums", "known_error": "In our tests on crystals that r²SCAN makes metals without moments, the entropy at 298 K was typically 2% from the measured one and at worst 13% too low (13 crystals), the highest optical frequency at Γ, without any longitudinal shift, typically 4% and at worst 14% (14), and the zone's boundary wasn't tested."}, "notes": ["The force constants are from frozen waves at 6 distinct wavevectors, on a superlattice that is at least 14 Å across.", "The electrons are smeared by 0.15 eV, which weakens any anomaly that comes from the Fermi surface.", "The sums over the modes are given whether or not the crystal survives to each temperature, and leave out anharmonicity, thermal expansion and the electrons' part.", "The k-points can move a metal's low modes far: in our tests a denser mesh raised one by half in one metal, and made a large imaginary one real in another.", "An instability that the Fermi surface causes between the calculated wavevectors could be missed, as could a weak one to a uniform strain.", "The Debye temperature is that of a Debye spectrum with the same mean frequency, and can lie far from the usual one, which rests on the sound waves.", "The dispersion's lines are in the reciprocal axes of the conventional cell, and run from Γ up to the wave that doubles the primitive cell. A point with * is interpolated, which is least sure for the lowest branches, and can make a real mode imaginary.", "The values leave out spin–orbit coupling."], "caution": "Some of these results are doubtful; see the notes after them.", "values": {"has_imaginary_modes": false, "highest_frequency_cm-1": 707, "optical_frequencies_at_gamma_cm-1": [124, 124, 124, 344, 344, 344, 355, 355, 355, 552, 552, 552], "frequencies_at_zone_boundary_cm-1": {"M": [93, 102, 102, 133, 189, 207, 207, 334, 334, 383, 383, 432, 522, 575, 641], "X": [94, 94, 109, 109, 132, 177, 316, 316, 360, 360, 362, 444, 538, 538, 558], "R": [118, 118, 118, 186, 186, 186, 222, 222, 222, 410, 410, 410, 642, 642, 707]}, "dispersion_cm-1": {"(ζ, 0, 0)": {"ζ = 0": [0, 0, 0, 124, 124, 124, 344, 344, 344, 355, 355, 355, 552, 552, 552], "ζ = 1/8*": [32, 32, 63, 124, 124, 134, 340, 340, 347, 353, 353, 366, 551, 551, 560], "ζ = 1/4*": [60, 60, 104, 121, 121, 154, 326, 326, 354, 355, 355, 395, 547, 547, 571], "ζ = 3/8*": [82, 82, 115, 115, 125, 171, 317, 317, 358, 358, 360, 428, 541, 541, 567], "ζ = 1/2": [94, 94, 109, 109, 132, 177, 316, 316, 360, 360, 362, 444, 538, 538, 558]}, "(ζ, ζ, 0)": {"ζ = 0": [0, 0, 0, 124, 124, 124, 344, 344, 344, 355, 355, 355, 552, 552, 552], "ζ = 1/8*": [44, 52, 82, 123, 130, 137, 331, 339, 347, 352, 356, 371, 549, 559, 562], "ζ = 1/4": [79, 82, 113, 122, 157, 165, 287, 331, 334, 366, 369, 409, 538, 578, 585], "ζ = 3/8*": [92, 97, 107, 128, 187, 192, 230, 331, 331, 378, 379, 431, 525, 579, 622], "ζ = 1/2": [93, 102, 102, 133, 189, 207, 207, 334, 334, 383, 383, 432, 522, 575, 641]}, "(ζ, ζ, ζ)": {"ζ = 0": [0, 0, 0, 124, 124, 124, 344, 344, 344, 355, 355, 355, 552, 552, 552], "ζ = 1/8*": [59, 59, 94, 128, 136, 136, 324, 341, 341, 357, 357, 375, 557, 562, 562], "ζ = 1/4*": [93, 93, 105, 162, 162, 173, 273, 306, 306, 381, 381, 413, 585, 585, 595], "ζ = 3/8*": [110, 112, 112, 183, 183, 209, 214, 250, 250, 403, 403, 418, 620, 620, 668], "ζ = 1/2": [118, 118, 118, 186, 186, 186, 222, 222, 222, 410, 410, 410, 642, 642, 707]}}, "density_of_states": {"bin_width_cm-1": 40, "percent_of_modes": [0, 2, 18, 8, 11, 3, 3, 7, 9, 12, 7, 0, 0, 6, 9, 4, 1, 0]}, "mean_frequency_cm-1": 306, "mean_frequency_by_element_cm-1": {"Ba": 108, "Ta": 178, "O": 414}, "debye_temperature_of_the_mean_frequency_K": 587, "widest_gap_cm-1": 78, "branch_groups": [{"branches": 12, "range_cm-1": [0, 444], "kinetic_energy_percent": {"O": 50, "Ba": 25, "Ta": 25}}, {"branches": 3, "range_cm-1": [522, 707], "kinetic_energy_percent": {"O": 99}}], "zero_point_energy_meV_per_atom": 56.9, "vibrational_free_energy_meV_per_atom": {"50 K": 57, "100 K": 55, "200 K": 43, "298 K": 24, "600 K": -74, "1000 K": -260}, "vibrational_entropy_J_per_K_mol_atoms": {"50 K": 1.7, "100 K": 6.2, "200 K": 15.3, "298 K": 22.7, "600 K": 38.2, "1000 K": 50.5}, "isochoric_heat_capacity_J_per_K_mol_atoms": {"50 K": 4.0, "100 K": 9.5, "200 K": 16.7, "298 K": 20.3, "600 K": 23.6, "1000 K": 24.4}, "isochoric_specific_heat_at_298_K_J_per_g_K": 0.277, "mean_on_site_force_constant_N_per_m": {"Ba": 101, "Ta": 408, "O": 179}, "rms_displacement_along_one_axis_at_298_K_Å": {"Ba": 0.074, "Ta": 0.048, "O": 0.072}, "rms_displacement_along_one_axis_at_0_K_Å": {"Ba": 0.035, "Ta": 0.025, "O": 0.054}}, "structure": {"cell": {"a": 4.092}, "sites": [["Ba", "1a", 0, 0, 0], ["Ta", "1b", 0.5, 0.5, 0.5], ["O", "3c", 0, 0.5, 0.5]], "relaxed_in": "r²SCAN", "starting_structure": "a calculated one from the Materials Project"}, "ground_state": {"method": "r²SCAN", "program": "dft", "energy_above_hull_meV_per_atom": 40, "magnetic_order": "none"}, "notes_on_the_results": {"notes": ["The zone's boundary is listed only where a wave doubles the cell. The softest mode there has 100% of its kinetic energy on Ba. Ba moves furthest.", "It's calculated as a metal, without LO–TO splitting, so if the real crystal has a gap, the top of each band of modes may be too low."]}, "run_times": {"this_property": ["r²SCAN single point (5 atoms, 12×12×12 k-mesh): 16 s on 4 vCPUs (Intel Xeon).", "r²SCAN single point, 15 runs: from 14 s (5 atoms, 12×12×12 k-mesh) to 1.7 min (20 atoms, 432 k-points) on 16 vCPUs, summing to 13 min.", "phonopy, phonon spectrum and thermal properties from given force constants (5 atoms): 2 s on 4 vCPUs (AMD EPYC).", "phonopy, phonon density of states from given force constants (5 atoms): 2 s on 4 vCPUs (AMD EPYC).", "phonopy, phonon dispersion from given force constants (5 atoms): 2 s on 4 vCPUs (AMD EPYC).", "Together these used 3.5 vCPU-hours."]}}